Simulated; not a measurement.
{"material": "amorphous Zr₅₁La₂₆Ti₁₂Si₁₁ oxide", "nominal_atomic_percent": {"La": 9.06, "O": 65.16, "Si": 3.83, "Ti": 4.18, "Zr": 17.77}, "how_its_cells_were_made": "The learned potential PET-MAD-S 1.6 cooled 6 melts of about 101 atoms (starting temperature 3600 to 4300 K) at 79 to 96 K/ps, with its pressure corrected to DFT's, to 45% of their starting temperature, and then to 300 K in a few ps. VASP, in r²SCAN+rVV10 without spin, then relaxed each glass's atoms and volume at 0 K. Springs kept the hot anions from pairing. So fast a quench leaves more disorder than a real glass has, and the composition may really crystallise or unmix.", "cell": "Number 4 of 6. One cell's values scatter about the glass's.", "atoms_in_the_cell": {"La": 8, "O": 66, "Si": 4, "Ti": 5, "Zr": 18}, "structure": {"method": "A learned potential's quench, last relaxed in r²SCAN+rVV10 by our DFT code.", "cubic_cell_side_angstrom": 10.939, "positions_angstrom": {"La": [[6.78, 3.44, 3.14], [10.85, 3.95, 8.93], [1.25, 9.11, 5.67], [6.14, 10.19, 1.84], [6.53, 9.75, 6.49], [9.23, 1.64, 0.62], [9.06, 0.37, 3.93], [2.73, 1.87, 0.1]], "O": [[6.43, 3.8, 7.71], [8.9, 10.81, 6.21], [5.74, 6.08, 9.45], [7.56, 2.62, 10.07], [8.58, 2.72, 4.77], [4.83, 8.44, 9.76], [0.93, 4.1, 6.91], [10.86, 6.42, 8.48], [0.67, 0.54, 4.63], [0.57, 5.96, 0.33], [2.61, 9.55, 3.82], [6.35, 4.83, 5.36], [10.49, 8.74, 10.56], [0.04, 1.42, 7.37], [5.26, 8.53, 4.02], [7.25, 10.66, 10.53], [4.99, 1.75, 7.96], [4.61, 0.04, 10.72], [9.94, 7.16, 1.85], [0.03, 5.71, 3.37], [4.68, 6.06, 3.48], [8.31, 8.61, 8.63], [1.49, 7.75, 2.05], [10.69, 7.25, 5.89], [7.66, 6.59, 3.22], [9.21, 5.18, 5.09], [7.25, 0.58, 8.01], [5.46, 7.52, 6.62], [3.77, 5.2, 7.49], [3.31, 4.4, 5.22], [2.4, 7.47, 7.42], [4.46, 8.22, 1.37], [2.35, 9.55, 9.82], [6.57, 10.87, 4.3], [8.07, 7.77, 5.66], [4.29, 0.4, 2.69], [0.28, 9.2, 7.99], [10.13, 2.0, 2.69], [2.15, 0.03, 6.92], [5.52, 2.48, 4.95], [2.12, 3.99, 10.08], [1.0, 3.46, 4.39], [8.95, 2.87, 7.67], [0.44, 1.75, 10.14], [2.0, 2.35, 2.16], [2.74, 6.79, 9.84], [2.33, 6.99, 4.75], [7.31, 1.45, 2.12], [8.86, 5.19, 10.36], [8.87, 4.3, 2.13], [4.43, 10.24, 8.2], [10.23, 9.05, 3.7], [6.59, 4.74, 0.81], [9.6, 0.1, 9.25], [1.12, 10.72, 1.49], [7.06, 7.61, 0.59], [2.1, 5.27, 2.07], [4.56, 3.44, 2.07], [4.48, 0.13, 6.02], [3.09, 2.3, 6.88], [4.98, 3.09, 10.44], [8.34, 5.55, 7.78], [9.08, 10.2, 1.32], [2.77, 1.0, 8.97], [3.03, 1.81, 4.42], [4.24, 5.54, 0.58]], "Si": [[3.95, 9.85, 9.71], [3.65, 0.73, 7.48], [0.69, 6.31, 1.98], [5.07, 4.15, 0.7]], "Ti": [[8.99, 0.98, 7.61], [8.75, 9.62, 10.08], [4.92, 0.83, 4.43], [2.37, 5.45, 0.06], [5.35, 7.19, 0.17]], "Zr": [[8.37, 6.04, 1.18], [2.85, 3.74, 3.35], [1.04, 7.85, 9.29], [9.49, 7.13, 4.16], [10.08, 3.77, 3.7], [8.02, 4.1, 6.3], [6.14, 1.3, 9.56], [4.73, 3.53, 6.6], [4.32, 7.0, 8.14], [10.83, 9.18, 1.65], [1.39, 2.08, 5.9], [2.06, 5.69, 6.27], [9.3, 7.27, 7.4], [7.17, 4.6, 9.41], [3.5, 7.74, 3.22], [0.9, 0.18, 8.72], [6.13, 6.8, 4.64], [2.1, 0.45, 3.15]]}}, "density": {"method": "The volume that VASP's r²SCAN+rVV10 gave after the learned potential's quench.", "known_error": "It was 4% from the measured density (root mean square) in 45 oxide glasses and dense films.", "g_per_cm3": 5.28}, "thermal_conductivity": {"method": "Calculated by the harmonic theory of Allen and Feldman, in r²SCAN+rVV10 without spin, by our plane-wave PAW DFT code. That relaxed the cell's atoms again at its volume, to 0.003 eV/Å, and found its force constants by perturbation theory, at 500 eV and Γ. They were interpolated to 4×4×4 wavevectors, with the long-ranged forces of the Born charges. A mode's diffusivity sums its couplings to the others by the heat flux, and we gave that sum's delta function a Gaussian's standard deviation of 1.1 meV, which is four spacings of the lower half of the modes. The modes have Bose–Einstein statistics, and the structure is frozen at every temperature. Anharmonicity, the long free paths of sound waves, any electrons' heat and a film's interfaces are left out.", "known_error": "It usually reads low, and it failed its check on films. For about 55 bulk oxide glasses at room temperature, it gave a median 0.8 of the measured value, and 0.65 to 1.1 for eight in ten. About a quarter of those were measured as diffusivities, which we multiplied by our own heat capacities. For 19 oxide and nitride films the median was 0.8 too, but that range was 0.5 to 1.6, and it predicted the changes between one laboratory's films no better than assuming none. In–Zn and In–Ga–Zn oxides read 0.45 to 0.75, and no oxide of Hf or Zr could be checked. Other temperatures are nearly unchecked, and the cold values can be much lower still, as Si₃N₄'s was at 100 K.", "at_300_k_w_per_m_k": 0.908, "along_x_y_and_z_at_300_k_w_per_m_k": [0.919, 0.872, 0.932], "by_temperature_w_per_m_k": {"100 K": 0.442, "150 K": 0.622, "200 K": 0.752, "250 K": 0.844, "300 K": 0.908, "400 K": 0.987, "500 K": 1.03, "600 K": 1.06}}, "dielectric_response": {"method": "Perturbation theory in r²SCAN+rVV10 by our DFT code, on a shifted 2×2×2 mesh, with the ions' part from the harmonic modes at Γ. One soft mode can dominate that part in a cell.", "known_error": "These weren't themselves checked against measurements. In 356 oxide cells both constants were a median 2% above those of a method in VASP, whose static constant erred by about 25% against measured oxides. That one was 1.6 to 1.8 times too high for five of nine films with much La or Zr, and only 0.4 to 0.6 of the four highest measured constants, those of Nb₂O₅, SrTa₂O₆, LaLuO₃ and a bismuth borate.", "electronic_dielectric_constant": 4.43, "static_dielectric_constant": 24.0, "mean_born_charges_e": {"La": 4.27, "O": -2.49, "Si": 3.72, "Ti": 4.51, "Zr": 5.17}}, "run_times": ["r²SCAN+rVV10 relaxation, perturbation theory with a field and Allen–Feldman sums in our DFT code (101 atoms): 583 s on 16 vCPUs (AMD EPYC)."]}